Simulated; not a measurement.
{"formula": "Co2MnGe", "space_group": "P4/mmm", "property": "magnetic moments under pressure", "method": {"name": "r²SCAN, from cells of slightly less and more volume with the shape and atoms relaxed, at 0 K", "program": "dft", "known_error": "In our tests of r²SCAN on three strongly magnetic metals, the net moment's fall with pressure was within 12% of the measured one in two of them, but three times too small in YFe₂, and in 29 crystals whose d ln m/d ln V was 1 or more, another meta-GGA found no magnetic order in half, and typically differed by a factor of two in the rest."}, "notes": ["The remaining notes are on the crystal's structure and ground state.", "r²SCAN puts the magnetic metals Cr, Fe and Co too low in energy beside many of their compounds, so one that has been made can seem unstable, most of all where that element is among its competing phases.", "r²SCAN can give a metal moments that are too large, or that the real one lacks, and can choose the wrong order."], "structure": {"cell": {"a": 3.955, "c": 2.965}, "sites": [["Co", "2e", 0, 0.5, 0.5], ["Mn", "1a", 0, 0, 0], ["Ge", "1c", 0.5, 0.5, 0]], "relaxed_in": "r²SCAN", "starting_structure": "a calculated one from the Open Quantum Materials Database"}, "values": {"log_moment_slope_with_log_volume": 0.31, "hydrostatic_bulk_modulus_GPa": 207}, "ground_state": {"method": "r²SCAN", "program": "dft", "energy_above_hull_meV_per_atom": 72, "magnetic_order": "ferromagnetic"}, "notes_on_the_results": {"notes": ["With 2% less and more volume (steps of 0.02 in ln V), and the shape and atoms relaxed, in the same magnetic order, the pressure changes by +4.34 and −3.94 GPa, which is a bulk modulus of 207 GPa. Each 1% of volume changes a by 0.33% and c by 0.34%.", "The integral of the spin density's size, which is 1.45 μB per atom, changes by −0.61% when squeezed and by +0.62% when stretched, so d ln m/d ln V is 0.31. The net moment changes by 0.000 and +0.001 μB per formula unit.", "The remaining notes are on the crystal's structure and ground state.", "The crystal lies 72 meV per atom above another structure of this formula, one from the Materials Project in space group Fm-3m."]}, "run_times": {"this_property": ["r²SCAN relaxation in a fixed cell, 5 runs (4 atoms, 4,320 k-points, spin-polarised, 1 step): 10 to 13 s each on 16 vCPUs (AMD EPYC), summing to 59 s."]}}